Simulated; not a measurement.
{"formula": "WPd2Cu", "space_group": "R3m", "property": "relaxed structure and formation energy", "method": {"name": "r²SCAN", "program": "dft", "known_error": "On alloys and other crystals with few anions or none in our tests, it missed measured formation enthalpies by 0.05 eV per atom and volumes by 1.5% on average. Its competing phases and elements may have used any of our builds. Put on one zero, their energies agreed within 0.13 meV per atom in nine of ten, but about one magnetic run in fifty ended in another state."}, "notes": ["A learned potential took the relaxation's first steps, and DFT finished it. No distortion of lower symmetry was looked for, except any that an order of spins or orbitals brings, so the crystal may be unstable against one.", "The values with spin–orbit coupling rest on a further run, with no atom moved. All the others leave it out.", "The hull is built from a list of measured and predicted phases of these elements, in the same method. Most of those were relaxed by a learned potential and then loosely by DFT, which in a few left the potential's cell as it was.", "In our tests the cohesive energies of 22 transition metals missed by 0.4 eV per atom on average, and a compound carries its elements' errors in proportion.", "The states at the Fermi level are averaged over about 0.1 eV.", "A label such as Pd1 counts that element's sites, in the structure's order.", "The formation energy is relative to bcc W, fcc Pd (ferromagnetic in r²SCAN, unlike the real metal; the moments lower that metal by about 10 meV per Pd atom) and fcc Cu.", "Our list of phases has no other structure of this formula, so none was compared."], "structure": {"cell": {"a": 2.777, "c": 25.896}, "sites": [["W", "3a", 0, 0, 0], ["Pd", "3a", 0, 0, 0.2485], ["Pd", "3a", 0, 0, 0.4188], ["Cu", "3a", 0, 0, 0.8335]], "relaxed_in": "r²SCAN", "before_relaxation": {"source": "a calculated one from the Alexandria database", "space_group": "R3m", "cell": {"a": 2.805, "c": 26.209}, "sites": [["W", "3a", 0, 0, 0], ["Pd", "3a", 0, 0, 0.249], ["Pd", "3a", 0, 0, 0.4182], ["Cu", "3a", 0, 0, 0.8335]]}}, "values": {"formation_energy_eV_per_atom": 0.04, "energy_above_hull_meV_per_atom": 132, "cohesive_energy_eV_per_atom": 4.98, "band_gap_eV": 0.0, "states_at_fermi_level_per_eV_per_atom": 0.8, "unenhanced_sommerfeld_coefficient_mJ_per_K2_per_mol_of_atoms": 1.87, "density_g_per_cm3": 13.26, "volume_Å3_per_atom": 14.41, "magnetic_order": "none", "formation_energy_with_spin_orbit_eV_per_atom": 0.044, "band_gap_with_spin_orbit_eV": 0.0, "states_at_fermi_level_with_spin_orbit_per_eV_per_atom": 0.77, "dimensions_of_bonding": 3, "is_polar": true, "nearest_neighbours_Å": {"Pd–Cu": 2.65, "W–Pd": 2.72}, "neighbours": {"W": "6 Pd (3 at 2.72 and 3 at 2.73 Å) and 6 W at 2.78 Å [anticuboctahedron]", "Pd1": "3 Cu at 2.65 Å, 3 W at 2.72 Å and 6 Pd at 2.78 Å [anticuboctahedron]", "Pd2": "3 Cu at 2.65 Å, 3 W at 2.73 Å and 6 Pd at 2.78 Å [cuboctahedron]", "Cu": "6 Pd at 2.65 Å and 6 Cu at 2.78 Å [cuboctahedron]"}, "lowest_mixture_of_other_formulas": [{"formula": "PdCu", "space_group": "Pm-3m", "share_of_atoms": 0.5, "formation_energy_eV_per_atom": -0.124, "structure_is_from": "the Materials Project"}, {"formula": "WPd8", "space_group": "I4/mmm", "share_of_atoms": 0.281, "formation_energy_eV_per_atom": -0.107, "structure_is_from": "Alexandria"}, {"formula": "W", "share_of_atoms": 0.219}], "energy_above_that_mixture_meV_per_atom": 132}, "notes_on_the_results": {"notes": ["No lower state came from starting with parallel or opposed spins."]}, "run_times": {"relaxation_and_ground_state": ["The learned potential PET-MAD, first guess at the structure, which DFT may not use (4 atoms): 16 s on 4 vCPUs (Intel Xeon).", "r²SCAN single point, 12 runs: from 9 s (4 atoms, 675 k-points, light settings) to 36 s (8 atoms, 361 k-points, spin-polarised, light settings) on 4 vCPUs (Intel Xeon), summing to 3.9 min.", "r²SCAN single point, 3 runs (8 atoms, 392 k-points, spin-polarised, light settings): 13 to 38 s each on 16 vCPUs (Intel Xeon), summing to 68 s.", "r²SCAN relaxation (4 atoms, 784 k-points, 5 steps): 27 s on 4 vCPUs (Intel Xeon).", "r²SCAN relaxation (4 atoms, 4,563 k-points, 5 steps): 36 s on 16 vCPUs (Intel Xeon).", "r²SCAN single point with band energies (4 atoms, 784 k-points, bands at 338 k-points): 33 s on 4 vCPUs (Intel Xeon).", "r²SCAN single point with density of states (4 atoms, 2,646 k-points): 44 s on 4 vCPUs (Intel Xeon).", "r²SCAN+SOC single point with density of states (4 atoms, 2,646 k-points): 26 s on 16 vCPUs (Intel Xeon).", "Together these used 58 vCPU-minutes."]}}